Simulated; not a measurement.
{"material": "amorphous Hf₂Lu₂O₇ on GaN", "family": "amorphous insulators on GaN and silicon carbide", "design": {"channel": "GaN", "host": "Hf", "guest": "Lu", "share": 0.5, "nitrogen": 0}, "what": "one periodic stack of amorphous Hf₂Lu₂O₇ and GaN(0001), with two interfaces", "formula": "Ga120Hf20Lu20H18N120O79", "method": "Quenched from the melt with the learned potential PET-MAD, and partly relaxed in r²SCAN with the channel's inner planes held. The barriers use this stack's line-up, HSE06 edges for the channel, and dielectric-dependent PBE0 edges for the vibrating glass. The channel is two mirrored halves, whose backs are capped with hydrogen and face each other across a gap.", "check_against_measurements": {"summary": "Barriers for holes were compared with 18 photoemission values from three groups, mostly of simple oxides on GaN. A change of insulator within one group's values was 0.63 eV off, against 1.03 eV for predicting no change, but among the metal oxides alone it was hardly better than predicting no change. Barriers for electrons failed the same check (1.6 eV off, no better than no change), and oxynitrides, the interface's own dipole and the other properties are unchecked.", "properties": {"barrier for holes": {"bar": "missed, with an error in a change of 0.63 eV, where 0.5 was allowed and predicting no change gives 1.03", "least_change_taken_as_resolved": "0.65 eV"}}, "failed": {"barrier for electrons": "an error in a change of 1.63 eV, against a bar of 0.50 and 1.60 for predicting no change"}}, "known_limit": "Against 12 measured cases on GaN and SiC, ten of this method's conduction edges were within about 0.8 eV, as often high as low. MgO's was about 3 eV too low, and that of an oxide of Al and Ti 1.5 eV too high. So a change in the barrier for electrons between insulators was no better than predicting none.", "caveats": ["By our own rule, a cell is partly crystallised if its cations' strongest Bragg peak is over half a perfect crystal's. Glassy ones have 0.15 to 0.4 of it, and some lie between.", "The hybrid's gaps of these glasses can miss those of real films by about 2 eV either way. Silica's is 9.9 eV against a measured 8.9 (Afanas'ev and Stesmans, 2000), and MgO's barriers on GaN are 2.3 eV for holes and 0.1 for electrons, against a measured 1.2 and 2.8 (Supardan and colleagues, 2019)."], "against_photoemission": "This very pair wasn't compared. In the check's HfO₂ on GaN, the barrier for holes is 0.31 eV above the median of 2 series of measurements (whose values span 1.3 eV). This design may miss by another amount.", "quench_ps": 13.8, "partly_crystallised": false, "strongest_bragg_peak_of_the_cations": 0.305, "barriers_ev": {"electrons": 1.381, "holes": 1.495}, "r2scan_gap_at_one_k_point_ev": 2.326, "largest_force_left_ev_angstrom": 0.323, "structure_from_learned_potential": {"lattice_angstrom": [[9.567, 5.524, 0.0], [-9.567, 5.524, 0.0], [0.0, 0.0, 45.677]], "sites_fractional": [["Ga", 0.9971, 0.4993, 0.6106], ["Ga", 0.1677, 0.8369, 0.6144], ["Ga", 0.0049, 0.003, 0.6145], ["Ga", 0.1653, 0.3391, 0.6158], ["Ga", 0.3359, 0.6729, 0.6131], ["Ga", 0.3341, 0.1668, 0.6177], ["Ga", 0.4966, 0.5025, 0.6155], ["Ga", 0.6682, 0.8358, 0.6139], ["Ga", 0.5052, 0.007, 0.6113], ["Ga", 0.6681, 0.3395, 0.613], ["Ga", 0.8368, 0.6705, 0.6138], ["Ga", 0.8349, 0.1672, 0.6138], ["N", 0.1675, 0.6703, 0.6001], ["N", 0.334, 0.0033, 0.6007], ["N", 0.1712, 0.1728, 0.6023], ["N", 0.3324, 0.5034, 0.6004], ["N", 0.5036, 0.8385, 0.5992], ["N", 0.4954, 0.3341, 0.6012], ["N", 0.6666, 0.6676, 0.6011], ["N", 0.8369, 0.0003, 0.6002], ["N", 0.6721, 0.174, 0.5994], ["N", 0.8316, 0.5036, 0.5985], ["N", 0.0022, 0.8369, 0.5998], ["N", 0.0002, 0.3333, 0.5991], ["Ga", 0.1673, 0.6678, 0.5572], ["Ga", 0.3328, 0.0009, 0.5576], ["Ga", 0.168, 0.168, 0.5585], ["Ga", 0.3331, 0.4999, 0.5577], ["Ga", 0.5007, 0.8337, 0.5568], ["Ga", 0.4984, 0.333, 0.5581], ["Ga", 0.6664, 0.6664, 0.5579], ["Ga", 0.834, 0.9999, 0.5575], ["Ga", 0.6683, 0.1682, 0.5569], ["Ga", 0.8325, 0.5004, 0.5565], ["Ga", 0.0001, 0.8337, 0.5573], ["Ga", 0.0004, 0.3327, 0.557], ["N", 0.0, 0.5, 0.5434], ["N", 0.1667, 0.8333, 0.5434], ["N", 0.0, 0.0, 0.5434], ["N", 0.1667, 0.3333, 0.5434], ["N", 0.3333, 0.6667, 0.5434], ["N", 0.3333, 0.1667, 0.5434], ["N", 0.5, 0.5, 0.5434], ["N", 0.6667, 0.8333, 0.5434], ["N", 0.5, 0.0, 0.5434], ["N", 0.6667, 0.3333, 0.5434], ["N", 0.8333, 0.6667, 0.5434], ["N", 0.8333, 0.1667, 0.5434], ["Ga", 0.0, 0.5, 0.5005], ["Ga", 0.1667, 0.8333, 0.5005], ["Ga", 0.0, 0.0, 0.5005], ["Ga", 0.1667, 0.3333, 0.5005], ["Ga", 0.3333, 0.6667, 0.5005], ["Ga", 0.3333, 0.1667, 0.5005], ["Ga", 0.5, 0.5, 0.5005], ["Ga", 0.6667, 0.8333, 0.5005], ["Ga", 0.5, 0.0, 0.5005], ["Ga", 0.6667, 0.3333, 0.5005], ["Ga", 0.8333, 0.6667, 0.5005], ["Ga", 0.8333, 0.1667, 0.5005], ["N", 0.1667, 0.6667, 0.4865], ["N", 0.3333, 1.0, 0.4865], ["N", 0.1667, 0.1667, 0.4865], ["N", 0.3333, 0.5, 0.4865], ["N", 0.5, 0.8333, 0.4865], ["N", 0.5, 0.3333, 0.4865], ["N", 0.6667, 0.6667, 0.4865], ["N", 0.8333, 1.0, 0.4865], ["N", 0.6667, 0.1667, 0.4865], ["N", 0.8333, 0.5, 0.4865], ["N", 0.0, 0.8333, 0.4865], ["N", 1.0, 0.3333, 0.4865], ["Ga", 0.1667, 0.6667, 0.4437], ["Ga", 0.3333, 1.0, 0.4437], ["Ga", 0.1667, 0.1667, 0.4437], ["Ga", 0.3333, 0.5, 0.4437], ["Ga", 0.5, 0.8333, 0.4437], ["Ga", 0.5, 0.3333, 0.4437], ["Ga", 0.6667, 0.6667, 0.4437], ["Ga", 0.8333, 1.0, 0.4437], ["Ga", 0.6667, 0.1667, 0.4437], ["Ga", 0.8333, 0.5, 0.4437], ["Ga", 0.0, 0.8333, 0.4437], ["Ga", 1.0, 0.3333, 0.4437], ["N", 0.0, 0.5, 0.4297], ["N", 0.1667, 0.8333, 0.4297], ["N", 0.0, 0.0, 0.4297], ["N", 0.1667, 0.3333, 0.4297], ["N", 0.3333, 0.6667, 0.4297], ["N", 0.3333, 0.1667, 0.4297], ["N", 0.5, 0.5, 0.4297], ["N", 0.6667, 0.8333, 0.4297], ["N", 0.5, 0.0, 0.4297], ["N", 0.6667, 0.3333, 0.4297], ["N", 0.8333, 0.6667, 0.4297], ["N", 0.8333, 0.1667, 0.4297], ["Ga", 0.0, 0.5, 0.3868], ["Ga", 0.1667, 0.8333, 0.3868], ["Ga", 0.0, 0.0, 0.3868], ["Ga", 0.1667, 0.3333, 0.3868], ["Ga", 0.3333, 0.6667, 0.3868], ["Ga", 0.3333, 0.1667, 0.3868], ["Ga", 0.5, 0.5, 0.3868], ["Ga", 0.6667, 0.8333, 0.3868], ["Ga", 0.5, 0.0, 0.3868], ["Ga", 0.6667, 0.3333, 0.3868], ["Ga", 0.8333, 0.6667, 0.3868], ["Ga", 0.8333, 0.1667, 0.3868], ["N", 0.1667, 0.6667, 0.3728], ["N", 0.3333, 1.0, 0.3728], ["N", 0.1667, 0.1667, 0.3728], ["N", 0.3333, 0.5, 0.3728], ["N", 0.5, 0.8333, 0.3728], ["N", 0.5, 0.3333, 0.3728], ["N", 0.6667, 0.6667, 0.3728], ["N", 0.8333, 1.0, 0.3728], ["N", 0.6667, 0.1667, 0.3728], ["N", 0.8333, 0.5, 0.3728], ["N", 0.0, 0.8333, 0.3728], ["N", 1.0, 0.3333, 0.3728], ["H", 0.3333, 1.0, 0.3505], ["H", 0.1667, 0.1667, 0.3505], ["H", 0.3333, 0.5, 0.3505], ["H", 0.5, 0.8333, 0.3505], ["H", 0.6667, 0.6667, 0.3505], ["H", 0.6667, 0.1667, 0.3505], ["H", 0.8333, 0.5, 0.3505], ["H", 0.0, 0.8333, 0.3505], ["H", 1.0, 0.3333, 0.3505], ["Ga", 0.001, 0.4966, 0.997], ["Ga", 0.1685, 0.8357, 0.0009], ["Ga", 0.9907, 0.9907, 0.0007], ["Ga", 0.1621, 0.326, 0.9964], ["Ga", 0.3306, 0.6633, 0.0004], ["Ga", 0.3261, 0.164, 0.0002], ["Ga", 0.5034, 0.4991, 0.0006], ["Ga", 0.6637, 0.8329, 0.9993], ["Ga", 0.4992, 0.9994, 0.0022], ["Ga", 0.6711, 0.3364, 0.0017], ["Ga", 0.8367, 0.6672, 0.9986], ["Ga", 0.8309, 0.1637, 0.9992], ["N", 0.1649, 0.6656, 0.0135], ["N", 0.3341, 0.003, 0.0148], ["N", 0.1598, 0.1613, 0.0132], ["N", 0.33, 0.4919, 0.0126], ["N", 0.4964, 0.8309, 0.0146], ["N", 0.4985, 0.33, 0.0139], ["N", 0.6701, 0.6683, 0.0135], ["N", 0.8278, 0.9972, 0.0146], ["N", 0.6687, 0.1684, 0.0144], ["N", 0.8374, 0.5018, 0.0134], ["N", 0.9983, 0.8299, 0.0147], ["N", 1.0, 0.3291, 0.0127], ["Ga", 0.1661, 0.6661, 0.0563], ["Ga", 0.3333, 0.0005, 0.0572], ["Ga", 0.1656, 0.1665, 0.0564], ["Ga", 0.3321, 0.498, 0.0561], ["Ga", 0.4997, 0.8327, 0.057], ["Ga", 0.4997, 0.3327, 0.0569], ["Ga", 0.668, 0.6676, 0.0565], ["Ga", 0.8323, 0.9997, 0.0568], ["Ga", 0.6678, 0.1671, 0.0571], ["Ga", 0.8351, 0.5012, 0.0564], ["Ga", 0.9994, 0.8326, 0.057], ["Ga", 0.0004, 0.3329, 0.0558], ["N", 0.0, 0.5, 0.0709], ["N", 0.1667, 0.8333, 0.0709], ["N", 0.0, 0.0, 0.0709], ["N", 0.1667, 0.3333, 0.0709], ["N", 0.3333, 0.6667, 0.0709], ["N", 0.3333, 0.1667, 0.0709], ["N", 0.5, 0.5, 0.0709], ["N", 0.6667, 0.8333, 0.0709], ["N", 0.5, 0.0, 0.0709], ["N", 0.6667, 0.3333, 0.0709], ["N", 0.8333, 0.6667, 0.0709], ["N", 0.8333, 0.1667, 0.0709], ["Ga", 0.0, 0.5, 0.1137], ["Ga", 0.1667, 0.8333, 0.1137], ["Ga", 0.0, 0.0, 0.1137], ["Ga", 0.1667, 0.3333, 0.1137], ["Ga", 0.3333, 0.6667, 0.1137], ["Ga", 0.3333, 0.1667, 0.1137], ["Ga", 0.5, 0.5, 0.1137], ["Ga", 0.6667, 0.8333, 0.1137], ["Ga", 0.5, 0.0, 0.1137], ["Ga", 0.6667, 0.3333, 0.1137], ["Ga", 0.8333, 0.6667, 0.1137], ["Ga", 0.8333, 0.1667, 0.1137], ["N", 0.1667, 0.6667, 0.1277], ["N", 0.3333, 1.0, 0.1277], ["N", 0.1667, 0.1667, 0.1277], ["N", 0.3333, 0.5, 0.1277], ["N", 0.5, 0.8333, 0.1277], ["N", 0.5, 0.3333, 0.1277], ["N", 0.6667, 0.6667, 0.1277], ["N", 0.8333, 1.0, 0.1277], ["N", 0.6667, 0.1667, 0.1277], ["N", 0.8333, 0.5, 0.1277], ["N", 0.0, 0.8333, 0.1277], ["N", 1.0, 0.3333, 0.1277], ["Ga", 0.1667, 0.6667, 0.1706], ["Ga", 0.3333, 1.0, 0.1706], ["Ga", 0.1667, 0.1667, 0.1706], ["Ga", 0.3333, 0.5, 0.1706], ["Ga", 0.5, 0.8333, 0.1706], ["Ga", 0.5, 0.3333, 0.1706], ["Ga", 0.6667, 0.6667, 0.1706], ["Ga", 0.8333, 1.0, 0.1706], ["Ga", 0.6667, 0.1667, 0.1706], ["Ga", 0.8333, 0.5, 0.1706], ["Ga", 0.0, 0.8333, 0.1706], ["Ga", 1.0, 0.3333, 0.1706], ["N", 0.0, 0.5, 0.1846], ["N", 0.1667, 0.8333, 0.1846], ["N", 0.0, 0.0, 0.1846], ["N", 0.1667, 0.3333, 0.1846], ["N", 0.3333, 0.6667, 0.1846], ["N", 0.3333, 0.1667, 0.1846], ["N", 0.5, 0.5, 0.1846], ["N", 0.6667, 0.8333, 0.1846], ["N", 0.5, 0.0, 0.1846], ["N", 0.6667, 0.3333, 0.1846], ["N", 0.8333, 0.6667, 0.1846], ["N", 0.8333, 0.1667, 0.1846], ["Ga", 0.0, 0.5, 0.2274], ["Ga", 0.1667, 0.8333, 0.2274], ["Ga", 0.0, 0.0, 0.2274], ["Ga", 0.1667, 0.3333, 0.2274], ["Ga", 0.3333, 0.6667, 0.2274], ["Ga", 0.3333, 0.1667, 0.2274], ["Ga", 0.5, 0.5, 0.2274], ["Ga", 0.6667, 0.8333, 0.2274], ["Ga", 0.5, 0.0, 0.2274], ["Ga", 0.6667, 0.3333, 0.2274], ["Ga", 0.8333, 0.6667, 0.2274], ["Ga", 0.8333, 0.1667, 0.2274], ["N", 0.1667, 0.6667, 0.2415], ["N", 0.3333, 1.0, 0.2415], ["N", 0.1667, 0.1667, 0.2415], ["N", 0.3333, 0.5, 0.2415], ["N", 0.5, 0.8333, 0.2415], ["N", 0.5, 0.3333, 0.2415], ["N", 0.6667, 0.6667, 0.2415], ["N", 0.8333, 1.0, 0.2415], ["N", 0.6667, 0.1667, 0.2415], ["N", 0.8333, 0.5, 0.2415], ["N", 0.0, 0.8333, 0.2415], ["N", 1.0, 0.3333, 0.2415], ["H", 0.3333, 1.0, 0.2638], ["H", 0.1667, 0.1667, 0.2638], ["H", 0.3333, 0.5, 0.2638], ["H", 0.5, 0.8333, 0.2638], ["H", 0.6667, 0.6667, 0.2638], ["H", 0.6667, 0.1667, 0.2638], ["H", 0.8333, 0.5, 0.2638], ["H", 0.0, 0.8333, 0.2638], ["H", 1.0, 0.3333, 0.2638], ["O", 0.1519, 0.8345, 0.6552], ["Lu", 0.2511, 0.7352, 0.7288], ["O", 0.2202, 0.6096, 0.7696], ["O", 0.4433, 0.5581, 0.7823], ["O", 0.8502, 0.5559, 0.7054], ["O", 0.1027, 0.2419, 0.8926], ["O", 0.3619, 0.0351, 0.8076], ["O", 0.9717, 0.4891, 0.6502], ["O", 0.3944, 0.4723, 0.7234], ["O", 0.9772, 0.8257, 0.8851], ["O", 0.459, 0.1442, 0.7544], ["O", 0.7778, 0.5252, 0.8915], ["O", 0.1665, 0.7372, 0.8228], ["Hf", 0.5021, 0.1896, 0.943], ["O", 0.8784, 0.2989, 0.8625], ["Lu", 0.0678, 0.0414, 0.874], ["O", 0.1205, 0.5616, 0.6992], ["O", 0.6676, 0.8526, 0.6546], ["Hf", 0.2223, 0.4335, 0.7842], ["O", 0.5982, 0.4111, 0.7676], ["O", 0.5118, 0.0304, 0.9622], ["Lu", 0.1677, 0.575, 0.9291], ["O", 0.2945, 0.8786, 0.8703], ["O", 0.0251, 0.0034, 0.6555], ["Lu", 0.667, 0.5453, 0.6807], ["Lu", 0.0834, 0.716, 0.8678], ["Hf", 0.052, 0.1338, 0.7425], ["O", 0.6706, 0.3498, 0.9599], ["O", 0.85, 0.6661, 0.6542], ["O", 0.8205, 0.0339, 0.9032], ["O", 0.2527, 0.2514, 0.77], ["Hf", 0.409, 0.7699, 0.8697], ["Hf", 0.4334, 0.0838, 0.8703], ["O", 0.7603, 0.7373, 0.7787], ["Hf", 0.7431, 0.5597, 0.7964], ["O", 0.2201, 0.8489, 0.7631], ["O", 0.499, 0.8705, 0.76], ["Lu", 0.9023, 0.7597, 0.7364], ["O", 0.3303, 0.4771, 0.9154], ["Hf", 0.5125, 0.8645, 0.6763], ["O", 0.8198, 0.1336, 0.9586], ["Lu", 0.7506, 0.7016, 0.8707], ["O", 0.2443, 0.1329, 0.7217], ["Hf", 0.492, 0.648, 0.9361], ["O", 0.0921, 0.7081, 0.9151], ["O", 0.191, 0.5851, 0.8755], ["Lu", 0.0983, 0.3756, 0.8576], ["Hf", 0.9665, 0.1142, 0.936], ["O", 0.0538, 0.3095, 0.7599], ["Lu", 0.5855, 0.1972, 0.7987], ["O", 0.0533, 0.4138, 0.8099], ["Lu", 0.3508, 0.8289, 0.7981], ["O", 0.3615, 0.7003, 0.6532], ["O", 0.2919, 0.145, 0.878], ["Lu", 0.7428, 0.3894, 0.7361], ["O", 0.5435, 0.1151, 0.907], ["O", 0.4183, 0.7136, 0.7087], ["O", 0.8563, 0.6651, 0.9566], ["O", 0.0127, 0.478, 0.9582], ["Hf", 0.1541, 0.9897, 0.6849], ["O", 0.7019, 0.0979, 0.8124], ["O", 0.334, 0.134, 0.66], ["O", 0.9776, 0.9549, 0.7124], ["Lu", 0.8549, 0.0014, 0.6811], ["Hf", 0.2831, 0.2789, 0.9201], ["O", 0.6993, 0.6868, 0.7169], ["Hf", 0.4644, 0.5715, 0.828], ["O", 0.9928, 0.1913, 0.7066], ["O", 0.866, 0.0558, 0.7668], ["O", 0.6272, 0.8267, 0.9596], ["O", 0.789, 0.3899, 0.8049], ["O", 0.6716, 0.9477, 0.7091], ["Hf", 0.6027, 0.0447, 0.7352], ["O", 0.5677, 0.2375, 0.8442], ["O", 0.5538, 0.9701, 0.8621], ["Lu", 0.0295, 0.584, 0.7965], ["O", 0.1044, 0.0451, 0.9194], ["Hf", 0.6913, 0.5161, 0.9314], ["O", 0.5351, 0.6757, 0.8657], ["O", 0.853, 0.1607, 0.6534], ["O", 0.6264, 0.5364, 0.8321], ["O", 0.527, 0.0272, 0.6517], ["Lu", 0.6324, 0.9846, 0.9312], ["Hf", 0.5332, 0.183, 0.6789], ["Lu", 0.7744, 0.0679, 0.8567], ["O", 0.4639, 0.7904, 0.9118], ["O", 0.8918, 0.589, 0.7633], ["Hf", 0.0117, 0.6482, 0.6767], ["O", 0.4124, 0.7205, 0.8253], ["Hf", 0.8852, 0.224, 0.7924], ["O", 0.4877, 0.5141, 0.6561], ["Lu", 0.8862, 0.9374, 0.8012], ["O", 0.4411, 0.9777, 0.7049], ["O", 0.6452, 0.3432, 0.653], ["Lu", 0.3257, 0.5225, 0.6812], ["Lu", 0.5445, 0.6945, 0.7439], ["O", 0.3327, 0.1867, 0.9584], ["O", 0.5374, 0.5195, 0.9606], ["O", 0.159, 0.3691, 0.6556], ["Lu", 0.977, 0.3372, 0.6796], ["O", 0.144, 0.2789, 0.9547], ["O", 0.5541, 0.3457, 0.7075], ["Lu", 0.7674, 0.4032, 0.8544], ["O", 0.8351, 0.9004, 0.8469], ["O", 0.4967, 0.3394, 0.9156], ["Hf", 0.2611, 0.0357, 0.7716], ["O", 0.0501, 0.968, 0.771], ["O", 0.9452, 0.9552, 0.9612], ["Hf", 0.0281, 0.8322, 0.9344], ["O", 0.7342, 0.2152, 0.7608], ["O", 0.7028, 0.22, 0.7043], ["O", 0.2743, 0.4103, 0.8278], ["O", 0.3316, 0.645, 0.9605], ["O", 0.1734, 0.8763, 0.9622], ["O", 0.9679, 0.1479, 0.8237], ["Hf", 0.4188, 0.3229, 0.7405], ["O", 0.8929, 0.6225, 0.8311], ["O", 0.6668, 0.6696, 0.9141], ["O", 0.1027, 0.8076, 0.7091]]}, "structure_after_r2scan": {"lattice_angstrom": [[9.567, 5.524, 0.0], [-9.567, 5.524, 0.0], [0.0, 0.0, 45.677]], "sites_fractional": [["Ga", 0.0, 0.4999, 0.6115], ["Ga", 0.1706, 0.8365, 0.6148], ["Ga", 0.011, 0.0039, 0.6141], ["Ga", 0.1677, 0.3392, 0.6164], ["Ga", 0.3399, 0.6739, 0.6139], ["Ga", 0.3397, 0.1668, 0.619], ["Ga", 0.4999, 0.5029, 0.616], ["Ga", 0.6715, 0.8357, 0.6135], ["Ga", 0.5078, 0.0061, 0.6126], ["Ga", 0.6713, 0.3389, 0.6147], ["Ga", 0.8395, 0.6702, 0.615], ["Ga", 0.8382, 0.1674, 0.6136], ["N", 0.1706, 0.6703, 0.6006], ["N", 0.3373, 0.0034, 0.6013], ["N", 0.177, 0.1744, 0.6026], ["N", 0.3354, 0.504, 0.6009], ["N", 0.5066, 0.8392, 0.5994], ["N", 0.4997, 0.3342, 0.6022], ["N", 0.6696, 0.6671, 0.6012], ["N", 0.8415, 0.001, 0.6002], ["N", 0.6737, 0.1735, 0.6001], ["N", 0.8339, 0.503, 0.5994], ["N", 0.0049, 0.8358, 0.6001], ["N", 0.0031, 0.3344, 0.5994], ["Ga", 0.1677, 0.6677, 0.5575], ["Ga", 0.3334, 0.001, 0.558], ["Ga", 0.1692, 0.1687, 0.5587], ["Ga", 0.3334, 0.5001, 0.5581], ["Ga", 0.5009, 0.834, 0.557], ["Ga", 0.4991, 0.3329, 0.5586], ["Ga", 0.667, 0.6662, 0.5581], ["Ga", 0.8346, 0.0001, 0.5575], ["Ga", 0.6682, 0.1683, 0.5574], ["Ga", 0.8326, 0.5003, 0.5571], ["Ga", 0.0002, 0.8333, 0.5575], ["Ga", 0.0008, 0.3331, 0.5572], ["N", 0.0, 0.5, 0.5434], ["N", 0.1667, 0.8333, 0.5434], ["N", 0.0, 0.0, 0.5434], ["N", 0.1667, 0.3333, 0.5434], ["N", 0.3333, 0.6667, 0.5434], ["N", 0.3333, 0.1667, 0.5434], ["N", 0.5, 0.5, 0.5434], ["N", 0.6667, 0.8333, 0.5434], ["N", 0.5, 0.0, 0.5434], ["N", 0.6667, 0.3333, 0.5434], ["N", 0.8333, 0.6667, 0.5434], ["N", 0.8333, 0.1667, 0.5434], ["Ga", 0.0, 0.5, 0.5005], ["Ga", 0.1667, 0.8333, 0.5005], ["Ga", 0.0, 0.0, 0.5005], ["Ga", 0.1667, 0.3333, 0.5005], ["Ga", 0.3333, 0.6667, 0.5005], ["Ga", 0.3333, 0.1667, 0.5005], ["Ga", 0.5, 0.5, 0.5005], ["Ga", 0.6667, 0.8333, 0.5005], ["Ga", 0.5, 0.0, 0.5005], ["Ga", 0.6667, 0.3333, 0.5005], ["Ga", 0.8333, 0.6667, 0.5005], ["Ga", 0.8333, 0.1667, 0.5005], ["N", 0.1667, 0.6667, 0.4865], ["N", 0.3333, 1.0, 0.4865], ["N", 0.1667, 0.1667, 0.4865], ["N", 0.3333, 0.5, 0.4865], ["N", 0.5, 0.8333, 0.4865], ["N", 0.5, 0.3333, 0.4865], ["N", 0.6667, 0.6667, 0.4865], ["N", 0.8333, 1.0, 0.4865], ["N", 0.6667, 0.1667, 0.4865], ["N", 0.8333, 0.5, 0.4865], ["N", 0.0, 0.8333, 0.4865], ["N", 1.0, 0.3333, 0.4865], ["Ga", 0.1667, 0.6667, 0.4437], ["Ga", 0.3333, 1.0, 0.4437], ["Ga", 0.1667, 0.1667, 0.4437], ["Ga", 0.3333, 0.5, 0.4437], ["Ga", 0.5, 0.8333, 0.4437], ["Ga", 0.5, 0.3333, 0.4437], ["Ga", 0.6667, 0.6667, 0.4437], ["Ga", 0.8333, 1.0, 0.4437], ["Ga", 0.6667, 0.1667, 0.4437], ["Ga", 0.8333, 0.5, 0.4437], ["Ga", 0.0, 0.8333, 0.4437], ["Ga", 1.0, 0.3333, 0.4437], ["N", 0.0, 0.5, 0.4297], ["N", 0.1667, 0.8333, 0.4297], ["N", 0.0, 0.0, 0.4297], ["N", 0.1667, 0.3333, 0.4297], ["N", 0.3333, 0.6667, 0.4297], ["N", 0.3333, 0.1667, 0.4297], ["N", 0.5, 0.5, 0.4297], ["N", 0.6667, 0.8333, 0.4297], ["N", 0.5, 0.0, 0.4297], ["N", 0.6667, 0.3333, 0.4297], ["N", 0.8333, 0.6667, 0.4297], ["N", 0.8333, 0.1667, 0.4297], ["Ga", 0.0, 0.5, 0.3868], ["Ga", 0.1667, 0.8333, 0.3868], ["Ga", 0.0, 0.0, 0.3868], ["Ga", 0.1667, 0.3333, 0.3868], ["Ga", 0.3333, 0.6667, 0.3868], ["Ga", 0.3333, 0.1667, 0.3868], ["Ga", 0.5, 0.5, 0.3868], ["Ga", 0.6667, 0.8333, 0.3868], ["Ga", 0.5, 0.0, 0.3868], ["Ga", 0.6667, 0.3333, 0.3868], ["Ga", 0.8333, 0.6667, 0.3868], ["Ga", 0.8333, 0.1667, 0.3868], ["N", 0.1667, 0.6667, 0.3728], ["N", 0.3333, 1.0, 0.3728], ["N", 0.1667, 0.1667, 0.3728], ["N", 0.3333, 0.5, 0.3728], ["N", 0.5, 0.8333, 0.3728], ["N", 0.5, 0.3333, 0.3728], ["N", 0.6667, 0.6667, 0.3728], ["N", 0.8333, 1.0, 0.3728], ["N", 0.6667, 0.1667, 0.3728], ["N", 0.8333, 0.5, 0.3728], ["N", 0.0, 0.8333, 0.3728], ["N", 1.0, 0.3333, 0.3728], ["H", 0.3333, 1.0, 0.3505], ["H", 0.1667, 0.1667, 0.3505], ["H", 0.3333, 0.5, 0.3505], ["H", 0.5, 0.8333, 0.3505], ["H", 0.6667, 0.6667, 0.3505], ["H", 0.6667, 0.1667, 0.3505], ["H", 0.8333, 0.5, 0.3505], ["H", 0.0, 0.8333, 0.3505], ["H", 1.0, 0.3333, 0.3505], ["Ga", 0.9971, 0.4948, 0.9979], ["Ga", 0.1645, 0.8345, 0.0006], ["Ga", 0.9878, 0.9899, 0.0007], ["Ga", 0.1562, 0.324, 0.998], ["Ga", 0.3275, 0.6659, 0.0001], ["Ga", 0.3243, 0.1638, 0.0002], ["Ga", 0.4982, 0.4986, 0.0004], ["Ga", 0.6602, 0.8334, 0.9991], ["Ga", 0.4957, 0.9998, 0.0011], ["Ga", 0.6646, 0.3333, 0.0002], ["Ga", 0.832, 0.6653, 0.9989], ["Ga", 0.8274, 0.1627, 0.999], ["N", 0.1612, 0.665, 0.0137], ["N", 0.3306, 0.0016, 0.0145], ["N", 0.1571, 0.1597, 0.0135], ["N", 0.3261, 0.4935, 0.0123], ["N", 0.4941, 0.8324, 0.0145], ["N", 0.4957, 0.3306, 0.0138], ["N", 0.6657, 0.6678, 0.0132], ["N", 0.8254, 0.9968, 0.0144], ["N", 0.6651, 0.1679, 0.0138], ["N", 0.8312, 0.4986, 0.013], ["N", 0.9945, 0.8287, 0.0146], ["N", 0.995, 0.3273, 0.0135], ["Ga", 0.1657, 0.6663, 0.0564], ["Ga", 0.333, 0.0003, 0.057], ["Ga", 0.1653, 0.166, 0.0565], ["Ga", 0.3317, 0.4986, 0.056], ["Ga", 0.4995, 0.8332, 0.0569], ["Ga", 0.4996, 0.3329, 0.0567], ["Ga", 0.6674, 0.6677, 0.0563], ["Ga", 0.832, 0.9997, 0.0567], ["Ga", 0.6673, 0.1672, 0.0567], ["Ga", 0.8338, 0.5003, 0.0562], ["Ga", 0.9991, 0.8325, 0.0569], ["Ga", 0.9995, 0.3324, 0.0562], ["N", 0.0, 0.5, 0.0709], ["N", 0.1667, 0.8333, 0.0709], ["N", 0.0, 0.0, 0.0709], ["N", 0.1667, 0.3333, 0.0709], ["N", 0.3333, 0.6667, 0.0709], ["N", 0.3333, 0.1667, 0.0709], ["N", 0.5, 0.5, 0.0709], ["N", 0.6667, 0.8333, 0.0709], ["N", 0.5, 0.0, 0.0709], ["N", 0.6667, 0.3333, 0.0709], ["N", 0.8333, 0.6667, 0.0709], ["N", 0.8333, 0.1667, 0.0709], ["Ga", 0.0, 0.5, 0.1137], ["Ga", 0.1667, 0.8333, 0.1137], ["Ga", 0.0, 0.0, 0.1137], ["Ga", 0.1667, 0.3333, 0.1137], ["Ga", 0.3333, 0.6667, 0.1137], ["Ga", 0.3333, 0.1667, 0.1137], ["Ga", 0.5, 0.5, 0.1137], ["Ga", 0.6667, 0.8333, 0.1137], ["Ga", 0.5, 0.0, 0.1137], ["Ga", 0.6667, 0.3333, 0.1137], ["Ga", 0.8333, 0.6667, 0.1137], ["Ga", 0.8333, 0.1667, 0.1137], ["N", 0.1667, 0.6667, 0.1277], ["N", 0.3333, 1.0, 0.1277], ["N", 0.1667, 0.1667, 0.1277], ["N", 0.3333, 0.5, 0.1277], ["N", 0.5, 0.8333, 0.1277], ["N", 0.5, 0.3333, 0.1277], ["N", 0.6667, 0.6667, 0.1277], ["N", 0.8333, 1.0, 0.1277], ["N", 0.6667, 0.1667, 0.1277], ["N", 0.8333, 0.5, 0.1277], ["N", 0.0, 0.8333, 0.1277], ["N", 1.0, 0.3333, 0.1277], ["Ga", 0.1667, 0.6667, 0.1706], ["Ga", 0.3333, 1.0, 0.1706], ["Ga", 0.1667, 0.1667, 0.1706], ["Ga", 0.3333, 0.5, 0.1706], ["Ga", 0.5, 0.8333, 0.1706], ["Ga", 0.5, 0.3333, 0.1706], ["Ga", 0.6667, 0.6667, 0.1706], ["Ga", 0.8333, 1.0, 0.1706], ["Ga", 0.6667, 0.1667, 0.1706], ["Ga", 0.8333, 0.5, 0.1706], ["Ga", 0.0, 0.8333, 0.1706], ["Ga", 1.0, 0.3333, 0.1706], ["N", 0.0, 0.5, 0.1846], ["N", 0.1667, 0.8333, 0.1846], ["N", 0.0, 0.0, 0.1846], ["N", 0.1667, 0.3333, 0.1846], ["N", 0.3333, 0.6667, 0.1846], ["N", 0.3333, 0.1667, 0.1846], ["N", 0.5, 0.5, 0.1846], ["N", 0.6667, 0.8333, 0.1846], ["N", 0.5, 0.0, 0.1846], ["N", 0.6667, 0.3333, 0.1846], ["N", 0.8333, 0.6667, 0.1846], ["N", 0.8333, 0.1667, 0.1846], ["Ga", 0.0, 0.5, 0.2274], ["Ga", 0.1667, 0.8333, 0.2274], ["Ga", 0.0, 0.0, 0.2274], ["Ga", 0.1667, 0.3333, 0.2274], ["Ga", 0.3333, 0.6667, 0.2274], ["Ga", 0.3333, 0.1667, 0.2274], ["Ga", 0.5, 0.5, 0.2274], ["Ga", 0.6667, 0.8333, 0.2274], ["Ga", 0.5, 0.0, 0.2274], ["Ga", 0.6667, 0.3333, 0.2274], ["Ga", 0.8333, 0.6667, 0.2274], ["Ga", 0.8333, 0.1667, 0.2274], ["N", 0.1667, 0.6667, 0.2415], ["N", 0.3333, 1.0, 0.2415], ["N", 0.1667, 0.1667, 0.2415], ["N", 0.3333, 0.5, 0.2415], ["N", 0.5, 0.8333, 0.2415], ["N", 0.5, 0.3333, 0.2415], ["N", 0.6667, 0.6667, 0.2415], ["N", 0.8333, 1.0, 0.2415], ["N", 0.6667, 0.1667, 0.2415], ["N", 0.8333, 0.5, 0.2415], ["N", 0.0, 0.8333, 0.2415], ["N", 1.0, 0.3333, 0.2415], ["H", 0.3333, 1.0, 0.2638], ["H", 0.1667, 0.1667, 0.2638], ["H", 0.3333, 0.5, 0.2638], ["H", 0.5, 0.8333, 0.2638], ["H", 0.6667, 0.6667, 0.2638], ["H", 0.6667, 0.1667, 0.2638], ["H", 0.8333, 0.5, 0.2638], ["H", 0.0, 0.8333, 0.2638], ["H", 1.0, 0.3333, 0.2638], ["O", 0.1598, 0.8353, 0.6558], ["Lu", 0.2676, 0.7424, 0.7307], ["O", 0.2436, 0.5964, 0.7663], ["O", 0.4428, 0.5027, 0.7791], ["O", 0.8653, 0.5688, 0.7069], ["O", 0.1108, 0.245, 0.8924], ["O", 0.3754, 0.0358, 0.8145], ["O", 0.9802, 0.4944, 0.6512], ["O", 0.392, 0.4606, 0.7224], ["O", 0.9598, 0.8191, 0.8864], ["O", 0.4323, 0.1474, 0.7614], ["O", 0.7603, 0.5191, 0.8924], ["O", 0.2537, 0.7408, 0.8298], ["Hf", 0.4859, 0.1818, 0.939], ["O", 0.871, 0.2836, 0.8629], ["Lu", 0.0448, 0.0316, 0.873], ["O", 0.1293, 0.5662, 0.7006], ["O", 0.6764, 0.852, 0.6539], ["Hf", 0.2217, 0.4182, 0.7839], ["O", 0.6248, 0.4094, 0.7709], ["O", 0.5049, 0.0345, 0.9612], ["Lu", 0.1577, 0.5748, 0.9298], ["O", 0.2992, 0.8601, 0.8808], ["O", 0.0417, 0.0078, 0.655], ["Lu", 0.6688, 0.5341, 0.6813], ["Lu", 0.0912, 0.7262, 0.8699], ["Hf", 0.059, 0.1266, 0.7409], ["O", 0.6516, 0.3412, 0.9582], ["O", 0.8532, 0.6653, 0.6554], ["O", 0.813, 0.0329, 0.902], ["O", 0.2429, 0.2367, 0.7712], ["Hf", 0.3879, 0.7379, 0.8653], ["Hf", 0.4122, 0.0541, 0.8637], ["O", 0.7703, 0.7267, 0.7797], ["Hf", 0.7852, 0.565, 0.7976], ["O", 0.2405, 0.8414, 0.7719], ["O", 0.5291, 0.8717, 0.76], ["Lu", 0.9027, 0.7527, 0.7368], ["O", 0.3095, 0.4834, 0.9197], ["Hf", 0.5259, 0.8637, 0.6775], ["O", 0.8139, 0.1298, 0.9585], ["Lu", 0.737, 0.6959, 0.8722], ["O", 0.2409, 0.1437, 0.72], ["Hf", 0.4853, 0.6565, 0.9356], ["O", 0.0627, 0.6908, 0.9154], ["O", 0.1751, 0.5708, 0.8771], ["Lu", 0.0936, 0.3696, 0.8567], ["Hf", 0.9558, 0.1066, 0.9356], ["O", 0.0428, 0.2893, 0.763], ["Lu", 0.5867, 0.2155, 0.7988], ["O", 0.0637, 0.4272, 0.8096], ["Lu", 0.4476, 0.8782, 0.8032], ["O", 0.3707, 0.7024, 0.6539], ["O", 0.2387, 0.0662, 0.8617], ["Lu", 0.7588, 0.395, 0.7357], ["O", 0.5305, 0.1062, 0.9029], ["O", 0.4253, 0.712, 0.7094], ["O", 0.8431, 0.6602, 0.957], ["O", 0.0066, 0.4713, 0.9594], ["Hf", 0.1675, 0.9961, 0.6856], ["O", 0.6821, 0.0821, 0.8091], ["O", 0.3494, 0.1336, 0.6618], ["O", 0.979, 0.9471, 0.7127], ["Lu", 0.8688, 0.001, 0.6785], ["Hf", 0.2699, 0.2897, 0.9242], ["O", 0.6935, 0.6644, 0.7198], ["Hf", 0.4764, 0.5443, 0.8264], ["O", 0.9928, 0.1884, 0.7071], ["O", 0.8375, 0.0424, 0.7626], ["O", 0.6197, 0.8303, 0.9596], ["O", 0.7974, 0.3791, 0.809], ["O", 0.6934, 0.9323, 0.7073], ["Hf", 0.6668, 0.0426, 0.7374], ["O", 0.5699, 0.2387, 0.8461], ["O", 0.5232, 0.9401, 0.8515], ["Lu", 0.1038, 0.635, 0.7972], ["O", 0.1034, 0.0467, 0.9189], ["Hf", 0.6782, 0.5141, 0.9321], ["O", 0.4978, 0.623, 0.8663], ["O", 0.8575, 0.1609, 0.6532], ["O", 0.6595, 0.5424, 0.8332], ["O", 0.5323, 0.0231, 0.6532], ["Lu", 0.6232, 0.9866, 0.9297], ["Hf", 0.549, 0.1776, 0.6822], ["Lu", 0.7553, 0.0568, 0.8546], ["O", 0.4803, 0.7939, 0.9064], ["O", 0.9263, 0.5954, 0.7655], ["Hf", 0.0263, 0.654, 0.6779], ["O", 0.4704, 0.7128, 0.8179], ["Hf", 0.8846, 0.2427, 0.7938], ["O", 0.4932, 0.5124, 0.6567], ["Lu", 0.8634, 0.9335, 0.7987], ["O", 0.4853, 0.9917, 0.7091], ["O", 0.654, 0.3404, 0.6553], ["Lu", 0.3272, 0.519, 0.6813], ["Lu", 0.5359, 0.6722, 0.7444], ["O", 0.3262, 0.1838, 0.9591], ["O", 0.5213, 0.516, 0.96], ["O", 0.1589, 0.3666, 0.6562], ["Lu", 0.9709, 0.3343, 0.6807], ["O", 0.1281, 0.2705, 0.9569], ["O", 0.5618, 0.3343, 0.7119], ["Lu", 0.7667, 0.3962, 0.8568], ["O", 0.816, 0.8931, 0.8459], ["O", 0.4698, 0.332, 0.9141], ["Hf", 0.2554, 0.0231, 0.7805], ["O", 0.0449, 0.9633, 0.7738], ["O", 0.9376, 0.95, 0.961], ["Hf", 0.0161, 0.8289, 0.9344], ["O", 0.7398, 0.2258, 0.7619], ["O", 0.7388, 0.231, 0.7045], ["O", 0.2742, 0.4027, 0.8276], ["O", 0.329, 0.6662, 0.96], ["O", 0.1612, 0.866, 0.9617], ["O", 0.9498, 0.1448, 0.8234], ["Hf", 0.4257, 0.3283, 0.7457], ["O", 0.9467, 0.639, 0.8293], ["O", 0.6589, 0.671, 0.9151], ["O", 0.1258, 0.818, 0.7113]]}, "definitions": "The barrier for holes is the channel's valence edge less the insulator's, and that for electrons is the insulator's conduction edge less the channel's. By our own rule, the glass's valence edge passes over one filled level for every 20 anions, which in oxides usually puts it 0.2 to 0.7 eV under the highest, and with nitrogen can put it further. Its conduction edge passes over up to as many empty levels that are spread over fewer than ten atoms.", "run_times": ["r²SCAN and HSE06 on the channel's crystal (4 atoms): 11 s on 16 vCPUs (Intel Xeon).", "melt, quench and vibrations of the glass with PET-MAD, 6 runs (99 atoms): 1,200 to 2,535 s each on 4 vCPUs (AMD EPYC, Intel Xeon).", "r²SCAN relaxation of the glass in the DFT code, 6 runs (99 atoms): 207 to 644 s each on 16 vCPUs (AMD EPYC, Intel Xeon).", "levels of the glass in the DFT code, once with HSE06 and twice with dielectric-dependent PBE0, 6 runs (99 atoms): 538 to 1,775 s each on 16 vCPUs (AMD EPYC, Intel Xeon).", "melt and quench of the insulator on the channel with PET-MAD, 10 runs (287 atoms): 1,375 to 1,988 s each on 16 vCPUs (AMD EPYC).", "r²SCAN relaxation of the stack in the DFT code, 10 runs (377 atoms): 572 to 1,233 s each on 16 vCPUs (AMD EPYC, Intel Xeon)."]}